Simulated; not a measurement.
{"formula": "Pd5Te8Se2", "space_group": "Cm", "property": "band gap", "method": {"name": "HSE06, without phonons or spin–orbit coupling, but for the values that name the coupling", "program": "dft", "known_error": "In our tests HSE06 closed several narrow gaps, of up to 0.3 eV, and an optical one of 0.75 eV. A zero can also be false where the real crystal has a lower symmetry."}, "notes": ["The calculation keeps the crystal's symmetry, so it could miss a gap that needs orbitals or charges to order, or atoms to pair."], "structure": {"cell": {"a": 34.579, "b": 3.996, "c": 5.109, "beta": 89.47}, "sites": [["Pd", "2a", 0, 0, 0], ["Pd", "2a", 0.1927, 0, 0.0252], ["Pd", "2a", 0.3973, 0, 0.0131], ["Pd", "2a", 0.597, 0, 0.006], ["Pd", "2a", 0.7945, 0, 0.0235], ["Te", "2a", 0.1292, 0, 0.7317], ["Te", "2a", 0.2595, 0, 0.2956], ["Te", "2a", 0.3297, 0, 0.7526], ["Te", "2a", 0.4653, 0, 0.2712], ["Te", "2a", 0.5327, 0, 0.7236], ["Te", "2a", 0.7275, 0, 0.7607], ["Te", "2a", 0.8622, 0, 0.2842], ["Te", "2a", 0.9323, 0, 0.7443], ["Se", "2a", 0.0645, 0, 0.249], ["Se", "2a", 0.66, 0, 0.2676]], "relaxed_in": "r²SCAN+rVV10", "starting_structure": "a calculated one from the Materials Project"}, "values": {"band_gap_eV": 0.0, "band_gap_with_spin_orbit_eV": 0.0}, "ground_state": {"method": "r²SCAN+rVV10", "program": "dft", "energy_above_hull_meV_per_atom": 5, "band_gap_eV": 0.0, "band_gap_with_spin_orbit_eV": 0.0, "magnetic_order": "none"}, "notes_on_the_results": {"notes": ["When HSE06 is made self-consistent with spin–orbit coupling, there is still no gap."]}, "run_times": {"this_property": ["HSE06 single point with band energies (15 atoms, 49 k-points, bands at 14 k-points): 2.9 min on 16 vCPUs (Intel Xeon).", "HSE06 single point (15 atoms, 49 k-points): 54 s on 16 vCPUs (Intel Xeon 6975P-C).", "r²SCAN+SOC single point with band energies (15 atoms, 81 k-points, with a search for the band edges over many further k-points): 3.1 min on 16 vCPUs (Intel Xeon).", "HSE06+SOC single point with band energies (15 atoms, 49 k-points, bands at 4 k-points): 19 min on 16 vCPUs (AMD EPYC).", "r²SCAN single point (15 atoms, 49 k-points): 52 s on 4 vCPUs (Intel Xeon).", "r²SCAN single point (15 atoms, 320 k-points): 27 s on 16 vCPUs (AMD EPYC).", "r²SCAN single point with band energies (15 atoms, 140 k-points, bands at 182 k-points): 38 s on 16 vCPUs (AMD EPYC).", "Together these used 7.3 vCPU-hours."]}}